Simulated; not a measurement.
{"formula": "Fr2NbNiS4", "space_group": "Fddd", "property": "electric field gradients and quadrupole couplings", "method": {"name": "r²SCAN+rVV10", "program": "our DFT code", "known_error": "In our tests on 74 crystals, none a known magnet or with a U, 83 quadrupole couplings lay typically 10% from the measured ones, but small ones can be far off, and in four salts with nearly degenerate d orbitals Fe's Mössbauer splittings were mostly 1.6 to 3 times too large."}, "notes": ["The gradients are for atoms at rest. Vzz is the tensor's principal value of largest size. A coupling is the size of eQVzz/h, for the isotope's tabulated quadrupole moment Q (Stone, IAEA, INDC(NDS)-0833, 2021).", "The gradient at Ni is less sure than the known error says. In our repeats of gradients over 0.3 × 10²¹ V/m² that passed our other checks, our DFT code's and VASP's sizes differed by over a quarter at 17 of 48 sites of Ni and 12 of 44 of Ir, against 4% of all others.", "We haven't compared a gradient at Fr with measurement, so the known error doesn't cover it.", "The gradients are those of the magnetic state, whose order, uneven filling of the orbitals or slight distortion can give a site a gradient or an asymmetry that the structure's symmetry forbids. Where it makes a site's atoms differ, the largest is given. An NQR line leaves out the hyperfine field of that order, which would split it.", "The values leave out spin–orbit coupling.", "The remaining notes are on the crystal's structure and ground state.", "Nearly all the compounds of Fr from which the hull is built are copies of like elements' compounds, so a missing competing phase is likelier than usual.", "r²SCAN's large moments can open a gap in a chalcogenide or pnictide of Fe, Co or Ni that is really a metal, as FeSe is, though a real gap may also be over twice as wide.", "r²SCAN+rVV10 can choose the wrong magnetic order, or give one to a crystal that really has none."], "values": {"sites": {"Fr": {"Vzz_1e21_V_per_m2": -8.68, "asymmetry": 0.73}, "Ni": {"Vzz_1e21_V_per_m2": -17.3, "asymmetry": 0.17, "isotope": "61Ni", "quadrupole_coupling_size_MHz": 67.7, "highest_NQR_line_MHz": 34.0}, "Nb": {"Vzz_1e21_V_per_m2": -7.98, "asymmetry": 0.3, "Vzz_axis": "along a", "isotope": "93Nb", "quadrupole_coupling_size_MHz": 61.7, "highest_NQR_line_MHz": 10.2}, "S": {"Vzz_1e21_V_per_m2": 4.19, "asymmetry": 0.01, "isotope": "33S", "quadrupole_coupling_size_MHz": 7.03, "highest_NQR_line_MHz": 3.52}}}, "structure": {"origin_choice": 2, "cell": {"a": 5.595, "b": 14.07, "c": 25.195}, "sites": [["Fr", "16g", 0.125, 0.125, 0.4486], ["Ni", "8a", 0.125, 0.125, 0.125], ["Nb", "8b", 0.125, 0.125, 0.625], ["S", "32h", 0.1221, 0.286, 0.3233]], "relaxed_in": "r²SCAN+rVV10", "starting_structure": "a guess, made by putting other elements into another crystal's structure, with its cell estimated from like compounds, by learned potentials and a fit to DFT's volumes"}, "ground_state": {"method": "r²SCAN+rVV10", "program": "our DFT code", "energy_above_hull_meV_per_atom": 7, "magnetic_order": "antiferromagnetic"}, "notes_on_the_results": {"notes": ["By Löwdin's projections, Nb's d orbitals hold 4.05 electrons, and dxy + dx²−y² − (dxz + dyz)/2 − dz² is −0.09, with z along the axis of Vzz. These counts move charge from anions to cations, so they compare only between sites with like neighbours, and to about 0.03 electron. A positive imbalance makes Vzz more positive, but uneven p orbitals, which aren't counted, often outweigh it."]}, "run_times": {"this_property": ["Our DFT code, r²SCAN+rVV10 single point with electric field gradients (32 atoms, 60 k-points, spin-polarised): 3.1 min on 16 vCPUs (Intel Xeon).", "Our DFT code, r²SCAN+rVV10 single point (32 atoms, 60 k-points, spin-polarised): 2.1 min on 16 vCPUs (AMD EPYC).", "Together these used 84 vCPU-minutes."]}}